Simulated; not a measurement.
{"material": "β-Ga₂O₃/β-Al₀.₇₅In₀.₂₅GaO₃ on β-Ga₂O₃(010)", "family": "junctions of β-Ga₂O₃'s alloys", "design": {"substrate": "beta-Ga2O3", "face": "010", "first": "beta-Ga2O3", "second": "beta-Al0.75In0.25GaO3"}, "junction": "β-Ga₂O₃/β-Al₀.₇₅In₀.₂₅GaO₃ on β-Ga₂O₃(010)", "structure": "β-gallia", "substrate": "β-Ga₂O₃", "face": "(010)", "method": {"program": "dft", "version": "0.2.0 for most permittivities and relaxations of superlattices", "settings": "PAW at 520 eV. Each layer is relaxed in r²SCAN as a strained bulk crystal. Its band edges are those of a dielectric-dependent hybrid, which is PBE0 with its share of exact exchange set once to the inverse of the layer's electronic permittivity in r²SCAN. r²SCAN adds the shifts from a finer k-mesh and from spin–orbit coupling. The potentials at the atoms of an r²SCAN superlattice line up the two layers, whose middles are held while the interfaces relax, and the barriers are the mean of its two interfaces'."}, "check_against_measurements": {"summary": "The barrier for electrons was compared with 10 measured junctions of β-(Al,Ga)₂O₃ on β-Ga₂O₃ (Bhuiyan et al., 2020, 2021 and 2023; Wakabayashi et al., 2018), each a valence offset from photoemission plus measured gaps, with up to 52% Al, which was rounded to eighths. Its mean error was 0.07 eV in a value and 0.12 eV in a change between two junctions, but nine of the ten come from one laboratory and are uncertain by 0.15 to 0.2 eV, and four are on (100), which isn't offered here since its calculated value depends by up to 0.2 eV on where the alloy's cell is cut. The barrier for holes, on which the type of alignment rests, failed its check, and the face's effect, alloys with In or more Al, other substrates and the gaps are unchecked.", "properties": {"barrier for electrons": {"bar": "met", "least_change_taken_as_resolved": "0.2 eV"}}, "failed": {"barrier for holes": "an error in a change of 0.133 eV, against a bar of 0.06 and 0.125 for predicting no change"}}, "warnings": "An alloy is one small ordered cell, the interfaces are undoped, and the atoms don't vibrate. Whether a layer could be grown, or would relax its strain, separate or take another structure, is untested.", "definitions": "The barrier for electrons is the second layer's conduction edge less the first's, and that for holes is the first's valence edge less the second's. Of the four methods, the last is the result, and the only one that the check against measurements speaks of. The substrate only sets the lattice in the plane. Strain is positive under tension, against a lattice that in an alloy is interpolated linearly between calculated ones.", "barriers_from_the_first_layer_into_the_second_eV": {"r²SCAN": {"electrons": 0.489, "holes": -0.172}, "HSE06": {"electrons": 0.437, "holes": -0.161}, "dielectric-dependent hybrid": {"electrons": 0.518, "holes": -0.018}, "that hybrid with spin–orbit coupling": {"electrons": 0.518, "holes": -0.018}}, "calculated_alignment": "between straddling and staggered, as one barrier is under 0.1 eV", "layers": [{"material": "β-Ga₂O₃", "is_an_ordered_model_of_an_alloy": false, "strains_along_the_cell_vectors_in_the_plane_percent": [0.0, 0.0], "principal_strains_in_the_plane_percent": [0.0, 0.0], "strain_along_the_growth_percent": -0.0, "mean_bonds_A": {"Ga–O": 1.998, "Ga–O in tetrahedra": 1.844}, "electronic_permittivity_r2scan": 3.77, "share_of_exact_exchange": 0.265, "orbitals_of_the_edges_r2scan": {"valence": {"O 2p": 0.986, "Ga 4p": 0.005, "Ga 3d": 0.007}, "conduction": {"O 2s": 0.318, "O 2p": 0.009, "Ga 4s": 0.66, "Ga 4p": 0.012}}, "gap_eV": {"r²SCAN": 3.023, "HSE06": 4.17, "dielectric-dependent hybrid": 5.04, "that hybrid with spin–orbit coupling": 5.041}, "structure_before_relaxing_A": {"symbols": ["O", "O", "O", "O", "O", "O", "O", "O", "O", "O", "O", "O", "Ga", "Ga", "Ga", "Ga", "Ga", "Ga", "Ga", "Ga"], "cell": [[5.809, 0.0, 0.0], [-2.925066, 11.899769, 0.0], [0.0, 0.0, 3.039]], "positions": [[0.156354, 1.963462, 0.0], [2.764431, 2.05866, 0.0], [0.04208, 5.902285, 0.0], [2.841854, 5.997484, 0.0], [0.119503, 9.841109, 0.0], [2.72758, 9.936307, 0.0], [4.304387, 0.047599, 1.5195], [1.582036, 3.891225, 1.5195], [4.190113, 3.986423, 1.5195], [-1.306179, 7.913346, 1.5195], [1.301898, 8.008545, 1.5195], [-1.420453, 11.85217, 1.5195], [2.990452, 4.045922, 0.0], [-0.106518, 7.853848, 0.0], [1.356015, 1.903963, 1.5195], [1.527919, 9.995806, 1.5195], [4.354899, 1.070979, 0.0], [-1.470965, 10.82879, 0.0], [-0.008432, 4.878905, 1.5195], [2.892366, 7.020864, 1.5195]]}, "structure_after_relaxing_A": {"symbols": ["O", "O", "O", "O", "O", "O", "O", "O", "O", "O", "O", "O", "Ga", "Ga", "Ga", "Ga", "Ga", "Ga", "Ga", "Ga"], "cell": [[5.809, 0.0, 0.0], [-2.925066, 11.899769, 0.0], [0.0, 0.0, 3.038931]], "positions": [[0.15384, 1.95406, 0.0], [2.766487, 2.062662, 0.0], [0.036774, 5.905395, 0.0], [2.84716, 5.994374, 0.0], [0.117447, 9.837107, 0.0], [2.730094, 9.945709, 0.0], [4.309693, 0.04449, 1.519465], [1.57998, 3.887223, 1.519465], [4.192627, 3.995825, 1.519465], [-1.308693, 7.903944, 1.519465], [1.303954, 8.012546, 1.519465], [-1.425759, 11.855279, 1.519465], [2.983887, 4.061075, 0.0], [-0.099953, 7.838694, 0.0], [1.36258, 1.88881, 1.519465], [1.521354, 10.01096, 1.519465], [4.352297, 1.077577, 0.0], [-1.468363, 10.822192, 0.0], [-0.00583, 4.872308, 1.519465], [2.889764, 7.027461, 1.519465]]}}, {"material": "β-Al₀.₇₅In₀.₂₅GaO₃", "is_an_ordered_model_of_an_alloy": true, "strains_along_the_cell_vectors_in_the_plane_percent": [0.33, -0.11], "principal_strains_in_the_plane_percent": [-0.4, 0.45], "strain_along_the_growth_percent": -0.47, "mean_bonds_A": {"In–O": 2.131, "Al–O": 1.947, "Ga–O in tetrahedra": 1.845}, "electronic_permittivity_r2scan": 3.49, "share_of_exact_exchange": 0.286, "orbitals_of_the_edges_r2scan": {"valence": {"O 2p": 0.982, "Ga 3d": 0.01}, "conduction": {"O 2s": 0.293, "O 2p": 0.073, "In 5s": 0.152, "Al 3s": 0.122, "Ga 4s": 0.344, "Ga 4p": 0.009}}, "gap_eV": {"r²SCAN": 3.34, "HSE06": 4.446, "dielectric-dependent hybrid": 5.54, "that hybrid with spin–orbit coupling": 5.541}, "structure_before_relaxing_A": {"symbols": ["O", "O", "O", "O", "O", "O", "O", "O", "O", "O", "O", "O", "In", "Al", "Al", "Al", "Ga", "Ga", "Ga", "Ga"], "cell": [[5.809, 0.0, 0.0], [-2.925066, 11.899769, 0.0], [0.0, 0.0, 3.036584]], "positions": [[0.156354, 1.963462, 0.0], [2.764431, 2.05866, 0.0], [0.04208, 5.902285, 0.0], [2.841854, 5.997484, 0.0], [0.119503, 9.841109, 0.0], [2.72758, 9.936307, 0.0], [4.304387, 0.047599, 1.518292], [1.582036, 3.891225, 1.518292], [4.190113, 3.986423, 1.518292], [-1.306179, 7.913346, 1.518292], [1.301898, 8.008545, 1.518292], [-1.420453, 11.85217, 1.518292], [2.990452, 4.045922, 0.0], [-0.106518, 7.853848, 0.0], [1.356015, 1.903963, 1.518292], [1.527919, 9.995806, 1.518292], [4.354899, 1.070979, 0.0], [-1.470965, 10.82879, 0.0], [-0.008432, 4.878905, 1.518292], [2.892366, 7.020864, 1.518292]]}, "structure_after_relaxing_A": {"symbols": ["O", "O", "O", "O", "O", "O", "O", "O", "O", "O", "O", "O", "In", "Al", "Al", "Al", "Ga", "Ga", "Ga", "Ga"], "cell": [[5.809, 0.0, 0.0], [-2.925066, 11.899769, 0.0], [0.0, 0.0, 3.022739]], "positions": [[0.15985, 1.788533, 0.0], [2.67447, 1.894332, 0.0], [0.103557, 6.046515, 0.0], [2.884004, 6.193272, 0.0], [0.131325, 9.831869, 0.0], [2.664184, 9.924604, 0.0], [4.281966, -0.064807, 1.511369], [1.447358, 3.770588, 1.511369], [4.373419, 3.959601, 1.511369], [-1.195848, 7.972576, 1.511369], [1.287106, 8.108012, 1.511369], [-1.465964, 11.813845, 1.511369], [2.966669, 4.07, 0.0], [-0.04586, 7.923644, 0.0], [1.293832, 1.773036, 1.511369], [1.485024, 10.006735, 1.511369], [4.314647, 0.98351, 0.0], [-1.50261, 10.774258, 0.0], [0.042886, 4.99252, 1.511369], [2.939327, 7.235049, 1.511369]]}}], "superlattice": {"thicknesses_A": {"β-Al₀.₇₅In₀.₂₅GaO₃": 10.6, "β-Ga₂O₃": 10.6}, "atoms_held": [2, 5, 9, 12, 16, 19, 22, 25, 29, 32, 36, 39, 44, 47, 50, 53, 58, 61, 64, 67, 71, 74, 78, 81, 85, 88, 93, 96, 100, 103, 107, 110, 113, 116, 121, 124, 127, 130, 135, 138], "structure_before_relaxing_A": {"symbols": ["O", "O", "O", "O", "O", "O", "O", "O", "O", "O", "O", "O", "O", "O", "O", "O", "O", "O", "O", "O", "O", "O", "O", "O", "O", "O", "O", "O", "O", "O", "O", "O", "O", "O", "O", "O", "O", "O", "O", "O", "O", "O", "In", "In", "In", "In", "Al", "Al", "Al", "Al", "Al", "Al", "Al", "Al", "Al", "Al", "Ga", "Ga", "Ga", "Ga", "Ga", "Ga", "Ga", "Ga", "Ga", "Ga", "Ga", "Ga", "Ga", "Ga", "O", "O", "O", "O", "O", "O", "O", "O", "O", "O", "O", "O", "O", "O", "O", "O", "O", "O", "O", "O", "O", "O", "O", "O", "O", "O", "O", "O", "O", "O", "O", "O", "O", "O", "O", "O", "O", "O", "O", "O", "O", "O", "Ga", "Ga", "Ga", "Ga", "Ga", "Ga", "Ga", "Ga", "Ga", "Ga", "Ga", "Ga", "Ga", "Ga", "Ga", "Ga", "Ga", "Ga", "Ga", "Ga", "Ga", "Ga", "Ga", "Ga", "Ga", "Ga", "Ga", "Ga"], "cell": [[5.809, 0.0, 0.0], [-2.925066, 11.899769, 0.0], [0.0, 0.0, 21.215845]], "positions": [[0.15985, 1.788533, 0.0], [0.15985, 1.788533, 3.022739], [0.15985, 1.788533, 6.045478], [0.15985, 1.788533, 9.068217], [2.67447, 1.894332, 3.022739], [2.67447, 1.894332, 6.045478], [2.67447, 1.894332, 9.068217], [0.103557, 6.046515, 0.0], [0.103557, 6.046515, 3.022739], [0.103557, 6.046515, 6.045478], [0.103557, 6.046515, 9.068217], [2.884004, 6.193272, 3.022739], [2.884004, 6.193272, 6.045478], [2.884004, 6.193272, 9.068217], [0.131325, 9.831869, 0.0], [0.131325, 9.831869, 3.022739], [0.131325, 9.831869, 6.045478], [0.131325, 9.831869, 9.068217], [2.664184, 9.924604, 3.022739], [2.664184, 9.924604, 6.045478], [2.664184, 9.924604, 9.068217], [1.3569, 11.834962, 1.511369], [1.3569, 11.834962, 4.534108], [1.3569, 11.834962, 7.556847], [1.447358, 3.770588, 1.511369], [1.447358, 3.770588, 4.534108], [1.447358, 3.770588, 7.556847], [1.447358, 3.770588, 10.579586], [4.373419, 3.959601, 1.511369], [4.373419, 3.959601, 4.534108], [4.373419, 3.959601, 7.556847], [-1.195848, 7.972576, 1.511369], [-1.195848, 7.972576, 4.534108], [-1.195848, 7.972576, 7.556847], [-1.195848, 7.972576, 10.579586], [1.287106, 8.108012, 1.511369], [1.287106, 8.108012, 4.534108], [1.287106, 8.108012, 7.556847], [-1.465964, 11.813845, 1.511369], [-1.465964, 11.813845, 4.534108], [-1.465964, 11.813845, 7.556847], [-1.465964, 11.813845, 10.579586], [2.966669, 4.07, 0.0], [2.966669, 4.07, 3.022739], [2.966669, 4.07, 6.045478], [2.966669, 4.07, 9.068217], [-0.04586, 7.923644, 3.022739], [-0.04586, 7.923644, 6.045478], [-0.04586, 7.923644, 9.068217], [1.293832, 1.773036, 1.511369], [1.293832, 1.773036, 4.534108], [1.293832, 1.773036, 7.556847], [1.485024, 10.006735, 1.511369], [1.485024, 10.006735, 4.534108], [1.485024, 10.006735, 7.556847], [1.485024, 10.006735, 10.579586], [4.314647, 0.98351, 0.0], [4.314647, 0.98351, 3.022739], [4.314647, 0.98351, 6.045478], [4.314647, 0.98351, 9.068217], [-1.50261, 10.774258, 3.022739], [-1.50261, 10.774258, 6.045478], [-1.50261, 10.774258, 9.068217], [0.042886, 4.99252, 1.511369], [0.042886, 4.99252, 4.534108], [0.042886, 4.99252, 7.556847], [2.939327, 7.235049, 1.511369], [2.939327, 7.235049, 4.534108], [2.939327, 7.235049, 7.556847], [2.939327, 7.235049, 10.579586], [0.15384, 1.95406, 12.099052], [0.15384, 1.95406, 15.137983], [0.15384, 1.95406, 18.176914], [2.766487, 2.062662, 12.099052], [2.766487, 2.062662, 15.137983], [2.766487, 2.062662, 18.176914], [2.766487, 2.062662, 0.0], [0.036774, 5.905395, 12.099052], [0.036774, 5.905395, 15.137983], [0.036774, 5.905395, 18.176914], [2.84716, 5.994374, 12.099052], [2.84716, 5.994374, 15.137983], [2.84716, 5.994374, 18.176914], [2.84716, 5.994374, 0.0], [0.117447, 9.837107, 12.099052], [0.117447, 9.837107, 15.137983], [0.117447, 9.837107, 18.176914], [2.730094, 9.945709, 12.099052], [2.730094, 9.945709, 15.137983], [2.730094, 9.945709, 18.176914], [2.730094, 9.945709, 0.0], [4.309693, 0.04449, 10.579586], [4.309693, 0.04449, 13.618517], [4.309693, 0.04449, 16.657448], [4.309693, 0.04449, 19.696379], [1.57998, 3.887223, 13.618517], [1.57998, 3.887223, 16.657448], [1.57998, 3.887223, 19.696379], [4.192627, 3.995825, 10.579586], [4.192627, 3.995825, 13.618517], [4.192627, 3.995825, 16.657448], [4.192627, 3.995825, 19.696379], [-1.308693, 7.903944, 13.618517], [-1.308693, 7.903944, 16.657448], [-1.308693, 7.903944, 19.696379], [1.303954, 8.012546, 10.579586], [1.303954, 8.012546, 13.618517], [1.303954, 8.012546, 16.657448], [1.303954, 8.012546, 19.696379], [-1.425759, 11.855279, 13.618517], [-1.425759, 11.855279, 16.657448], [-1.425759, 11.855279, 19.696379], [2.983887, 4.061075, 12.099052], [2.983887, 4.061075, 15.137983], [2.983887, 4.061075, 18.176914], [-0.099953, 7.838694, 12.099052], [-0.099953, 7.838694, 15.137983], [-0.099953, 7.838694, 18.176914], [-0.099953, 7.838694, 0.0], [1.36258, 1.88881, 10.579586], [1.36258, 1.88881, 13.618517], [1.36258, 1.88881, 16.657448], [1.36258, 1.88881, 19.696379], [1.521354, 10.01096, 13.618517], [1.521354, 10.01096, 16.657448], [1.521354, 10.01096, 19.696379], [4.352297, 1.077577, 12.099052], [4.352297, 1.077577, 15.137983], [4.352297, 1.077577, 18.176914], [-1.468363, 10.822192, 12.099052], [-1.468363, 10.822192, 15.137983], [-1.468363, 10.822192, 18.176914], [-1.468363, 10.822192, 0.0], [-0.00583, 4.872308, 10.579586], [-0.00583, 4.872308, 13.618517], [-0.00583, 4.872308, 16.657448], [-0.00583, 4.872308, 19.696379], [2.889764, 7.027461, 13.618517], [2.889764, 7.027461, 16.657448], [2.889764, 7.027461, 19.696379]]}, "structure_after_relaxing_A": {"symbols": ["O", "O", "O", "O", "O", "O", "O", "O", "O", "O", "O", "O", "O", "O", "O", "O", "O", "O", "O", "O", "O", "O", "O", "O", "O", "O", "O", "O", "O", "O", "O", "O", "O", "O", "O", "O", "O", "O", "O", "O", "O", "O", "In", "In", "In", "In", "Al", "Al", "Al", "Al", "Al", "Al", "Al", "Al", "Al", "Al", "Ga", "Ga", "Ga", "Ga", "Ga", "Ga", "Ga", "Ga", "Ga", "Ga", "Ga", "Ga", "Ga", "Ga", "O", "O", "O", "O", "O", "O", "O", "O", "O", "O", "O", "O", "O", "O", "O", "O", "O", "O", "O", "O", "O", "O", "O", "O", "O", "O", "O", "O", "O", "O", "O", "O", "O", "O", "O", "O", "O", "O", "O", "O", "O", "O", "Ga", "Ga", "Ga", "Ga", "Ga", "Ga", "Ga", "Ga", "Ga", "Ga", "Ga", "Ga", "Ga", "Ga", "Ga", "Ga", "Ga", "Ga", "Ga", "Ga", "Ga", "Ga", "Ga", "Ga", "Ga", "Ga", "Ga", "Ga"], "cell": [[5.809, 0.0, 0.0], [-2.925066, 11.899769, 0.0], [0.0, 0.0, 21.215845]], "positions": [[0.144535, 1.855993, 0.057969], [0.157943, 1.805088, 3.0363], [0.15985, 1.788533, 6.045478], [0.131098, 1.845567, 9.014207], [2.674181, 1.895601, 3.040597], [2.67447, 1.894332, 6.045478], [2.69679, 1.91252, 9.014645], [0.063298, 5.939419, -0.032284], [0.09689, 6.031583, 3.015005], [0.103557, 6.046515, 6.045478], [0.071491, 6.005708, 9.096129], [2.874476, 6.175989, 3.040743], [2.884004, 6.193272, 6.045478], [2.859349, 6.167434, 9.044815], [0.131088, 9.861208, 0.051805], [0.132395, 9.838951, 3.036062], [0.131325, 9.831869, 6.045478], [0.127962, 9.824538, 9.069375], [2.665921, 9.932876, 3.041703], [2.664184, 9.924604, 6.045478], [2.655744, 9.94778, 9.051906], [1.363041, 11.842423, 1.525883], [1.3569, 11.834962, 4.534108], [1.349854, 11.828305, 7.549875], [1.468117, 3.770869, 1.503949], [1.447358, 3.770588, 4.534108], [1.462617, 3.778354, 7.570449], [1.520704, 3.856131, 10.6871], [4.363697, 3.936108, 1.487919], [4.373419, 3.959601, 4.534108], [4.366914, 3.969785, 7.575593], [-1.227582, 7.969176, 1.582146], [-1.195848, 7.972576, 4.534108], [-1.195144, 7.964219, 7.553987], [-1.253385, 7.939668, 10.525287], [1.291662, 8.10383, 1.574308], [1.287106, 8.108012, 4.534108], [1.283933, 8.100005, 7.555112], [-1.465968, 11.838316, 1.527363], [-1.465964, 11.813845, 4.534108], [-1.468546, 11.820046, 7.556653], [-1.446637, 11.81059, 10.575778], [2.983278, 4.073178, -0.050993], [2.973511, 4.067065, 3.016186], [2.966669, 4.07, 6.045478], [2.989971, 4.069643, 9.11974], [-0.040069, 7.916017, 3.043785], [-0.04586, 7.923644, 6.045478], [-0.050536, 7.897614, 9.06187], [1.310282, 1.795961, 1.543824], [1.293832, 1.773036, 4.534108], [1.307881, 1.788202, 7.534574], [1.481845, 10.008856, 1.547417], [1.485024, 10.006735, 4.534108], [1.483018, 10.001137, 7.549749], [1.486006, 10.003889, 10.555369], [4.324799, 1.006252, 0.030927], [4.318014, 0.992487, 3.034051], [4.314647, 0.98351, 6.045478], [4.318322, 0.976084, 9.054274], [-1.501195, 10.775763, 3.026275], [-1.50261, 10.774258, 6.045478], [-1.501244, 10.769137, 9.060777], [0.043205, 4.952588, 1.519026], [0.042886, 4.99252, 4.534108], [0.050269, 4.984945, 7.559204], [2.921731, 7.21878, 1.533834], [2.939327, 7.235049, 4.534108], [2.93942, 7.228197, 7.556319], [2.906779, 7.141034, 10.591981], [0.136844, 1.886432, 12.100768], [0.15384, 1.95406, 15.137983], [0.152206, 1.908729, 18.174064], [2.754505, 2.039655, 12.099934], [2.766487, 2.062662, 15.137983], [2.751974, 2.043243, 18.179118], [2.694374, 1.915655, 0.060176], [0.064287, 5.966086, 12.13306], [0.036774, 5.905395, 15.137983], [0.057181, 5.949173, 18.145864], [2.858322, 6.031482, 12.074225], [2.84716, 5.994374, 15.137983], [2.854525, 6.011345, 18.195981], [2.868594, 6.175717, 0.029919], [0.128065, 9.849659, 12.05387], [0.117447, 9.837107, 15.137983], [0.121573, 9.849182, 18.165049], [2.688151, 9.929717, 12.029138], [2.730094, 9.945709, 15.137983], [2.727617, 9.927228, 18.18374], [2.694327, 9.92466, 0.078426], [4.292199, -0.03898, 10.588103], [4.301176, 0.029612, 13.627092], [4.309693, 0.04449, 16.657448], [4.303586, 0.028836, 19.693425], [1.575352, 3.885287, 13.623988], [1.57998, 3.887223, 16.657448], [1.526598, 3.850208, 19.595789], [4.283511, 3.980303, 10.750385], [4.195245, 4.008798, 13.643826], [4.192627, 3.995825, 16.657448], [4.274117, 3.95802, 19.536827], [-1.315544, 7.931771, 13.614043], [-1.308693, 7.903944, 16.657448], [-1.290798, 7.963157, 19.696147], [1.29852, 8.086817, 10.533189], [1.305547, 8.026137, 13.618127], [1.303954, 8.012546, 16.657448], [1.295582, 8.049557, 19.697056], [-1.437666, 11.827979, 13.606287], [-1.425759, 11.855279, 16.657448], [-1.451563, 11.804956, 19.702915], [2.97422, 4.059392, 12.153649], [2.983887, 4.061075, 15.137983], [2.969892, 4.052215, 18.130959], [-0.099345, 7.879727, 12.091218], [-0.099953, 7.838694, 15.137983], [-0.093422, 7.871013, 18.166754], [-0.088082, 7.881165, 0.010074], [1.305075, 1.830189, 10.564875], [1.354397, 1.863364, 13.60678], [1.36258, 1.88881, 16.657448], [1.312827, 1.827562, 19.714909], [1.52764, 10.009169, 13.605926], [1.521354, 10.01096, 16.657448], [1.526271, 10.0213, 19.718775], [4.323635, 1.033031, 12.087629], [4.352297, 1.077577, 15.137983], [4.336059, 1.070696, 18.17805], [-1.49513, 10.785962, 12.089674], [-1.468363, 10.822192, 15.137983], [-1.474693, 10.809849, 18.166855], [-1.492727, 10.796049, 0.022028], [0.013345, 4.948076, 10.615544], [-0.004771, 4.88401, 13.617657], [-0.00583, 4.872308, 16.657448], [0.006976, 4.914684, 19.648519], [2.890165, 7.035129, 13.617018], [2.889764, 7.027461, 16.657448], [2.90027, 7.112414, 19.675355]]}}, "run_times": ["r²SCAN relaxation of a strained layer in the DFT code, 2 runs (20 atoms): 43 to 59 s each on 16 vCPUs (AMD EPYC, Intel Xeon).", "r²SCAN bands and permittivity of a strained layer in the DFT code, 2 runs (20 atoms): 545 to 622 s each on 16 vCPUs (Intel Xeon).", "r²SCAN, HSE06, dielectric-dependent hybrid and spin–orbit levels of a strained layer in the DFT code, 2 runs (20 atoms): 74 to 78 s each on 16 vCPUs (AMD EPYC).", "r²SCAN relaxation of the superlattice (140 atoms): 485 s on 16 vCPUs (AMD EPYC)."]}